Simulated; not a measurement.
{"what": "The passage of one Ru atom through monolayer 1H-MoS₂ with no defect, at 4% biaxial tension.", "series": ["Metals through monolayer 1H-MoS₂ with no defect, at 4% biaxial tension (the metal changes)", "Ru through monolayer 1H-MoS₂ with no defect, under biaxial tension (the strain changes)"], "method": "Plane-wave PAW DFT in our DFT code, with a smooth cutoff about 450 eV, Gaussian smearing of 0.01 eV, a dipole correction and a search for lower electronic states at each minimum and top. Structures, and every value that names no other method, are from r²SCAN+rVV10 on Γ alone, at its own lattice constant. The values of HSE06+rVV10, rev-vdW-DF2, RPBE are single points at those structures, and not their own minima or saddles. HSE06's rVV10 has our DFT code's own fitted damping. RPBE has no dispersion. Each value under energies includes the change that r²SCAN+rVV10 gave on a Γ-centred 3×3 k-mesh. The periodic cell is neutral, with one guest, and the sheet free-standing, with no substrate, metal film or field. Energies are static, with no zero-point or thermal terms, and with collinear spin and no spin–orbit coupling.", "search": "The learned potential PET-MAD-S 1.6 proposed the structures: it dropped the atom on up to ten spots of each face (or of one, where they're alike) and put it at 16 random places in the sheet, all within 2.5 Å of the cell's middle, and relaxed 9 ways through, of which 3 had their minima relaxed in DFT. The minima and tops given here were then relaxed in r²SCAN+rVV10, with every atom free and the cell fixed, the tops by a climbing elastic band. The atom was also dropped on any of the usual sites that those lacked in r²SCAN+rVV10 itself. The path is the lowest over all those hops, which may be joined through copies by symmetry. Hops that looked far lower than the highest weren't climbed. No path was tried on which the atom stays behind in place of one of the sheet's, so a lower route may exist. The landings and the path were chosen on the coarser k-mesh. In choosing the deepest minimum, one more within 0.15 eV of the lowest was also compared on the finer one.", "lab_check": "The barriers are unchecked, as we found no measured one for a metal's passage through a known opening. Against related measurements, mostly on supported sheets or bulk crystals, r²SCAN+rVV10 missed two of our marks. Taking a top under the free atom's energy plus 0.3 eV as passable, it gave 4 of 5 reported outcomes (3 of them inferred with DFT's help), but not the only one that was blocked, Au at bilayer silica. For K on graphene it gave a binding 46% (0.46 eV) stronger, and a height just over 7% lower, than those on graphite, against marks of 25% and 7%. It met our marks on 6 bond lengths in graphene's holes (1.2% off on average; 4 are EXAFS fits of N-doped carbon powders) and on adatoms' sites and magnetism (5 of 6 right, but not Co's site).", "known_errors": "The search can miss a lower path or minimum. A second one, with other random starts and twice the effort, moved 5 of 58 random cases' barriers by over 0.1 eV: one down by 0.4 eV (53%), and four up by 8 to 14%. Another learned potential led DFT to a barrier over 0.1 eV lower in 2 of 27 (by 4 to 5%), and to such a deeper minimum in 1 of 28 (by 7% of its binding). Cells about twice as large moved 10 barriers by 0.05 eV on average (1.5% of their mean, but 45% of the smallest), and their binding energies by up to 7%, though the cases that depend most on the k-mesh weren't among them. In 4 cases VASP, on the same structures, differed by up to 0.02 eV in the barrier (at most 8%) and up to 0.13 eV in the binding energy (29% of that one).", "definitions": "A minimum counts if the guest has pulled none of the sheet's atoms from its place, or else only where no other was found. A landing is the lowest such one that an atom dropped from that side relaxed into, which can lie within the sheet, or at which the proposed paths stopped at over 2.1 Å from the middle on that side, if the way from there has the same top. A barrier is the path's top over that landing, so it leaves out the energy to get away again afterwards. The binding energy is the free atom's and the empty sheet's, less that of the deepest minimum that counts, which needn't lie on the path. A height is over the sheet's middle plane, as that lies about the atom. The solid metal is hcp Ru.", "empty_sheet": {"cell": "Mo27S54", "unstrained_lattice_constant_A": 3.172, "faces_are_alike": true, "widest_straight_channel_radius_to_the_nuclei_A": 1.9, "cell_moment_muB": {"r²SCAN+rVV10": 0.0, "HSE06+rVV10": 0.0, "rev-vdW-DF2": 0.0, "RPBE": 0.0}, "highest_filled_and_lowest_empty_level_from_the_upper_vacuum_eV": {"r²SCAN+rVV10": [-5.91, -5.02], "HSE06+rVV10": [-6.21, -4.96]}}, "free_atom_moment_muB": {"r²SCAN+rVV10": 4.0, "HSE06+rVV10": 4.0, "rev-vdW-DF2": 4.0, "RPBE": 4.0}, "outcome": "In r²SCAN+rVV10 the cell's moment is 2 μB at the upper landing and 0 at the top, so the barrier assumes that the spin changes freely on the way.", "energies": {"barrier_from_above_eV": {"r²SCAN+rVV10": 1.17, "HSE06+rVV10": 0.95, "rev-vdW-DF2": 0.95, "RPBE": 1.34}, "binding_energy_eV": {"r²SCAN+rVV10": 3.2, "HSE06+rVV10": 2.85, "rev-vdW-DF2": 3.7, "RPBE": 2.45}, "top_over_the_free_atom_eV": {"r²SCAN+rVV10": -1.93, "HSE06+rVV10": -1.82, "rev-vdW-DF2": -2.45, "RPBE": -1.13}, "top_over_the_deepest_minimum_eV": {"r²SCAN+rVV10": 1.27, "HSE06+rVV10": 1.04, "rev-vdW-DF2": 1.25, "RPBE": 1.32}, "deepest_minimum_over_the_solid_metal_eV": {"r²SCAN+rVV10": 3.47}, "top_over_the_solid_metal_eV": {"r²SCAN+rVV10": 4.74}}, "agreement": {"barrier_from_above": "The 4 functionals span 0.39 eV (33% of r²SCAN+rVV10's value), and agree on the sign.", "binding_energy": "The 4 functionals span 1.25 eV (39% of r²SCAN+rVV10's value), and agree on the sign.", "top_over_the_free_atom": "The 4 functionals span 1.32 eV (68% of r²SCAN+rVV10's value), and agree on the sign."}, "rates": {"about": "log₁₀ of the passages a second of an atom at the upper landing, by Arrhenius's law with an assumed, and not calculated, attempt frequency of 10¹³ per second. It leaves out getting away on the far side, and the atom's leaving by easier ways.", "at_100_C": {"r²SCAN+rVV10": -2.8, "HSE06+rVV10": 0.2, "rev-vdW-DF2": 0.2, "RPBE": -5.1, "spread_in_decades": 5.3}, "at_400_C": {"r²SCAN+rVV10": 4.2, "HSE06+rVV10": 5.9, "rev-vdW-DF2": 5.9, "RPBE": 3.0, "spread_in_decades": 2.9}}, "landing_from_above": {"height_A": 2.63, "nearest_neighbours_A": {"S": [2.28, 2.28, 2.28], "Mo": [2.63]}, "guest_hirshfeld_moment_muB": 1.39, "guest_bader_charge_e": 0.45, "largest_move_of_a_sheet_atom_A": 0.13, "cell_moment_muB": {"r²SCAN+rVV10": 2.0, "HSE06+rVV10": 2.0, "rev-vdW-DF2": 2.0, "RPBE": 2.0}, "highest_filled_and_lowest_empty_level_from_the_upper_vacuum_eV": {"r²SCAN+rVV10": [-5.29, -4.73], "HSE06+rVV10": [-5.5, -4.68]}}, "deepest_minimum": {"height_A": 1.31, "nearest_neighbours_A": {"Mo": [2.15, 2.84, 2.84], "S": [2.26, 2.26]}, "guest_hirshfeld_moment_muB": 0.0, "guest_bader_charge_e": 0.22, "sheet_bonds_opened": ["Mo–S from 2.44 to 3.38 Å", "Mo–S from 2.44 to 3.38 Å"], "largest_move_of_a_sheet_atom_A": 0.7, "cell_moment_muB": {"r²SCAN+rVV10": 0.0, "HSE06+rVV10": 0.0, "rev-vdW-DF2": 0.0, "RPBE": 0.0}, "highest_filled_and_lowest_empty_level_from_the_upper_vacuum_eV": {"r²SCAN+rVV10": [-5.83, -5.19], "HSE06+rVV10": [-6.13, -5.11]}}, "top_of_the_path": {"height_A": 0.94, "nearest_neighbours_A": {"S": [2.27, 2.27, 2.31], "Mo": [2.4, 2.73, 2.95]}, "guest_hirshfeld_moment_muB": 0.02, "guest_bader_charge_e": 0.35, "sheet_bonds_opened": ["Mo–S from 2.44 to 4.33 Å"], "largest_move_of_a_sheet_atom_A": 1.14, "cell_moment_muB": {"r²SCAN+rVV10": 0.0, "HSE06+rVV10": 0.0, "rev-vdW-DF2": 0.0, "RPBE": 0.0}, "highest_filled_and_lowest_empty_level_from_the_upper_vacuum_eV": {"r²SCAN+rVV10": [-5.8, -5.29], "HSE06+rVV10": [-6.2, -5.11]}, "energy_of_bending_the_sheet_alone_eV": 5.19}, "path": {"about": "From above to below, in r²SCAN+rVV10, without the finer mesh. Energies count from the landing from above, and the images' include the smearing's entropy.", "steps": [{"minimum_eV": 0.0, "height_A": 2.63, "nearest_neighbours_A": {"S": [2.28, 2.28, 2.28], "Mo": [2.63]}}, {"hop": "climbed", "top_eV": 0.56, "images_height_A": [2.63, 2.5, 2.1, 1.65, 1.31], "images_eV": [0.0, 0.18, 0.56, 0.22, -0.17], "images_cell_moment_muB": [2.0, 2.0, 2.0, 0.0, 0.0]}, {"minimum_eV": -0.17, "height_A": 1.31, "nearest_neighbours_A": {"Mo": [2.15, 2.84, 2.84], "S": [2.26, 2.26]}}, {"hop": "climbed", "top_eV": 1.1, "images_height_A": [1.31, 0.94, 0.94, 0.58, 0.0], "images_eV": [-0.17, 0.86, 1.11, 0.44, -0.06], "images_cell_moment_muB": [0, 0, 0, 0, 0]}, {"minimum_eV": -0.06, "height_A": 0.0, "nearest_neighbours_A": {"S": [2.29, 2.29, 2.47, 2.47], "Mo": [2.32, 2.72, 2.73]}}, {"hop": "a copy of another by symmetry", "top_eV": 1.1, "images_height_A": [-0.0, -0.58, -0.94, -0.94, -1.31], "images_eV": [-0.06, 0.44, 1.11, 0.86, -0.17], "images_cell_moment_muB": [0, 0, 0, 0, 0]}, {"minimum_eV": -0.17, "height_A": -1.31, "nearest_neighbours_A": {"Mo": [2.15, 2.84, 2.84], "S": [2.26, 2.26]}}, {"hop": "a copy of another by symmetry", "top_eV": 0.56, "images_height_A": [-1.31, -1.65, -2.1, -2.5, -2.63], "images_eV": [-0.17, 0.22, 0.56, 0.18, 0.0], "images_cell_moment_muB": [0.0, 0.0, 2.0, 2.0, 2.0]}, {"minimum_eV": 0.0, "height_A": -2.63, "nearest_neighbours_A": {"S": [2.28, 2.28, 2.28], "Mo": [2.63]}}], "higher_paths_tops_eV": [1.26, 1.36]}, "structures": {"about": "Cartesian positions in Å, from r²SCAN+rVV10, of the guest and of 24 of the sheet's atoms about its way.", "cell": [[14.847, 8.572, 0.0], [-14.847, 8.572, 0.0], [0.0, 0.0, 17.0]], "empty": ["Mo 3.30 1.90 0.00", "Mo 0.00 1.90 0.00", "S 1.65 0.95 1.52", "S 1.65 0.95 -1.52", "S 0.00 3.81 1.52", "S 0.00 3.81 -1.52", "Mo -3.30 -3.81 0.00", "S -1.65 -4.76 1.52", "S -1.65 -4.76 -1.52", "Mo 0.00 -3.81 0.00", "Mo -1.65 -0.95 0.00", "S 0.00 -1.90 1.52", "S 0.00 -1.90 -1.52", "Mo 1.65 -0.95 0.00", "S 3.30 -1.91 1.52", "S 3.30 -1.91 -1.52", "Mo -4.95 -0.95 0.00", "S -3.30 -1.90 1.52", "S -3.30 -1.90 -1.52", "S -4.95 0.95 1.52", "S -4.95 0.95 -1.52", "Mo -3.30 1.91 0.00", "S -1.65 0.95 1.52", "S -1.65 0.95 -1.52"], "landing_from_above": ["Ru -1.65 -0.95 2.69", "Mo 3.31 1.91 0.00", "Mo 0.04 1.91 0.01", "S 1.67 0.96 1.53", "S 1.66 0.96 -1.52", "S 0.01 3.83 1.51", "S 0.00 3.81 -1.52", "Mo -3.29 -3.84 0.01", "S -1.65 -4.79 1.53", "S -1.65 -4.77 -1.52", "Mo -0.01 -3.84 0.01", "Mo -1.65 -0.95 0.06", "S 0.08 -1.95 1.60", "S -0.02 -1.89 -1.47", "Mo 1.67 -0.93 0.01", "S 3.32 -1.90 1.51", "S 3.30 -1.90 -1.52", "Mo -4.97 -0.93 0.01", "S -3.38 -1.95 1.60", "S -3.28 -1.89 -1.47", "S -4.97 0.96 1.53", "S -4.96 0.96 -1.52", "Mo -3.33 1.91 0.01", "S -1.65 1.05 1.60", "S -1.65 0.93 -1.47"], "deepest_minimum": ["Ru -0.69 -0.40 1.41", "Mo 3.29 1.90 0.09", "Mo -0.04 2.09 0.22", "S 1.66 0.96 1.68", "S 1.58 0.91 -1.30", "S 0.02 4.03 1.60", "S 0.00 3.84 -1.47", "Mo -3.34 -3.86 -0.07", "S -1.68 -4.79 1.48", "S -1.62 -4.78 -1.54", "Mo 0.06 -3.90 0.05", "Mo -1.84 -1.06 -0.28", "S 0.48 -2.28 1.85", "S 0.10 -1.97 -1.41", "Mo 1.80 -1.08 0.22", "S 3.50 -2.00 1.60", "S 3.33 -1.92 -1.47", "Mo -5.02 -0.97 -0.07", "S -3.34 -1.93 1.37", "S -3.54 -2.05 -1.73", "S -4.99 0.94 1.48", "S -4.95 0.99 -1.54", "Mo -3.35 2.00 0.05", "S -1.73 1.56 1.85", "S -1.65 1.07 -1.41"], "top_of_the_path": ["Ru -0.70 -0.64 1.00", "Mo 3.31 1.87 0.08", "Mo 0.00 2.06 0.04", "S 1.63 0.93 1.62", "S 1.66 0.87 -1.37", "S 0.00 3.93 1.54", "S 0.05 3.91 -1.52", "Mo -3.31 -3.88 -0.01", "S -1.66 -4.81 1.56", "S -1.60 -4.78 -1.48", "Mo 0.08 -3.98 0.13", "Mo -2.53 -0.47 -0.54", "S 0.52 -2.31 1.92", "S -0.16 -1.78 -0.93", "Mo 1.87 -1.09 0.21", "S 3.53 -2.02 1.63", "S 3.35 -1.95 -1.47", "Mo -5.13 -1.11 -0.09", "S -3.30 -1.85 1.38", "S -3.57 -2.12 -1.77", "S -4.94 0.92 1.36", "S -4.90 0.87 -1.59", "Mo -3.34 2.16 -0.12", "S -1.75 1.32 1.46", "S -1.65 1.39 -1.68"]}, "run_times": ["relaxation with r²SCAN+rVV10 in our DFT code (3 atoms): 6 s on 8 vCPUs (AMD EPYC).", "starting structures, relaxed by the learned potential PET-MAD-S 1.6 (81 atoms): 59 s on 4 vCPUs (AMD EPYC).", "r²SCAN+rVV10 relaxations in our DFT code, with searches for lower electronic states, 17 runs (81 to 82 atoms): 156 to 1,868 s each on 16 vCPUs (AMD EPYC, Intel Xeon).", "a search for resting places and paths, by the learned potential PET-MAD-S 1.6 (82 atoms): 1,573 s on 8 vCPUs (AMD EPYC).", "r²SCAN+rVV10 climbing elastic band in our DFT code, with a search for lower electronic states at its top, 12 runs (82 atoms): 467 to 4,421 s each on 16 vCPUs (AMD EPYC, Intel Xeon).", "single points in our DFT code, with searches for lower electronic states, by r²SCAN+rVV10, rev-vdW-DF2, RPBE, 6 runs (1 to 82 atoms): 30 to 1,207 s each on 16 vCPUs (AMD EPYC, AMD EPYC 9755, Intel Xeon).", "HSE06+rVV10 single point in our DFT code, started from r²SCAN+rVV10's, with searches for lower electronic states, 5 runs (1 to 82 atoms): 26 to 67 s each on one H200.", "single points in our DFT code, with searches for lower electronic states, by r²SCAN+rVV10 (81 atoms): 302 s on 16 vCPUs (AMD EPYC).", "r²SCAN+rVV10 relaxation of the solid metal in our DFT code (2 atoms): 10 s on 8 vCPUs (AMD EPYC)."]}